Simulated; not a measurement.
{"formula": "Ca2Pd4Al3", "space_group": "Cmce", "property": "plasma frequency and Fermi velocity", "method": {"name": "r²SCAN", "program": "The DFT code and BoltzTraP2 26.3.1", "known_error": "In our tests on 28 metals, its plasma frequencies missed the measured ones by 13% in the median and were mostly too high, most of all in the magnets Fe and FeSn, at 1.7 and 2.6 times the measured."}, "notes": ["BoltzTraP2 interpolated the bands from 1994 irreducible k-points. The sums over the Fermi surface are at 300 K, without spin–orbit coupling. The plasma frequency is Drude's, unscreened. All electrons are taken to have one mean free path λ, which isn't calculated. Correlations that make electrons heavier are left out."], "structure": {"cell": {"a": 5.67, "b": 15.255, "c": 7.496}, "sites": [["Ca", "8f", 0, 0.1059, 0.4123], ["Pd", "8e", 0.25, 0.4361, 0.25], ["Pd", "8f", 0, 0.1823, 0.019], ["Al", "4a", 0, 0, 0], ["Al", "8e", 0.25, 0.2711, 0.25]], "relaxed_in": "r²SCAN", "starting_structure": "a calculated one from the Alexandria database"}, "values": {"plasma_frequency_eV": 3.74, "rms_fermi_velocity_1e5_m_per_s": 4.98, "resistivity_times_mean_free_path_1e-16_ohm_m2": 18.8, "lowest_plasma_frequency_eV": 3.35, "highest_plasma_frequency_eV": 3.97, "resistivity_times_mean_free_path_along_best_axis_1e-16_ohm_m2": 16.4, "resistivity_times_mean_free_path_along_worst_axis_1e-16_ohm_m2": 22.2}, "ground_state": {"method": "r²SCAN", "program": "dft", "energy_above_hull_meV_per_atom": 10, "magnetic_order": "none"}, "notes_on_the_results": {"notes": ["The plasma frequency is 3.97 eV along c, 3.88 along a and 3.35 along b, with a root mean square of 3.74. On their own k-mesh, these sums have 0.39 states per eV and atom at the Fermi level.", "The resistivity times λ is 16.4 × 10⁻¹⁶ Ω m² along c, 18.8 along a and 22.2 along b, with a harmonic mean of 18.8."]}, "run_times": {"this_property": ["r²SCAN single point with band energies, 11 runs (18 atoms, 160 k-points): from 16 s (bands at 122 k-points) to 37 s (bands at 793 k-points) on 16 vCPUs, summing to 5.0 min.", "BoltzTraP2, band interpolation and Boltzmann transport, 5 runs (18 atoms, 7 bands): from 3 s (50 irreducible k-points) to 17 s (1,994 irreducible k-points) on 4 vCPUs (AMD EPYC), summing to 32 s.", "Together these used 82 vCPU-minutes."]}}